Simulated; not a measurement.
{"material": "A stack of MoS₂, WS₂ and WS₂, from the bottom, stacked as AbA BaB AbA", "series": ["A stack of MoS₂, WS₂ and WS₂, from the bottom: the stacking changes"], "method": "Plane-wave PAW DFT in VASP, with static nuclei and a dipole correction, for a free-standing stack. It's relaxed in r²SCAN+rVV10 at 380 eV and 12×12 k-points, and again in each of rev-vdW-DF2, optB86b-vdW and LDA, on that method's own lattice. The layers are strained to one lattice, at which their tensions cancel, so there is no moiré. HSE06-D3(BJ) gives single points on the r²SCAN+rVV10 structures, at 350 eV and 9×9 k-points. Levels are generalised Kohn–Sham ones, on the mesh and the lines of symmetry, or for HSE06 on its mesh and at the main method's edges and valleys. Spin–orbit coupling is left out unless it's named, and starts with spin were tried in r²SCAN+rVV10. Each layer's type of structure is assumed, and it may never have been made in that form. The stacking is chosen, and keeps its threefold symmetry. It needn't be the lowest. The FFT grids are set by hand, so that compared runs share them, and VASP warns wherever one is under its accurate size.", "definitions": "A stacking's letters are its planes' sites from the bottom, with capitals for the anions and a space between layers. Two layers are parallel if the sites run the same way from the first plane of each to its second. The binding energy is against the layers alone on the same lattice, per area of one interface, and a spacing is between the facing planes of atoms. The potential's step is the electrostatic potential in the vacuum above less that below, and so is positive where the dipole points up. An electron's vacuum level is that much higher below than above. The polarisation is the dipole per area, which is ε₀ times the step. The moved electrons are those that cross the middle of a gap as the layers are put together.", "known_errors": ["Against measurements, r²SCAN+rVV10's mean absolute error, as a share of their mean, is 16% for the steps of BN's and four dichalcogenides' parallel stacks of 2 to 6 layers (chiefly Wang et al., arXiv:2108.07659, and Cao et al., arXiv:2407.20303; 14 values, mostly too low; 18% in changes between like cases, with 13 of 16 the right way; mark met); 0.3% for hexagonal layers' lattice constants, against their bulk crystals' (11 values, mostly too high; 2.2% in changes between like cases, with 53 of 53 the right way; mark met); 1.6% for the distances between layers' middles, against their bulk crystals' (13 values, mostly too high; 3.4% in changes between like cases, with 67 of 67 the right way; mark met). The marks are our own, and were set beforehand.", "r²SCAN+rVV10's steps are 10% off measured ones in bilayers and 20% in thicker stacks, for BN and dichalcogenides. It puts MoS₂'s above those of WS₂, MoSe₂ and WSe₂, where the one study of all four puts it lowest.", "The LDA has no long-range dispersion. Its binding energies in an early sample of bilayers differ from r²SCAN+rVV10's by 34% (144 cases, mostly below, and 50% at worst).", "Band edges and gaps weren't checked against measurements. These methods' gaps, HSE06's included, are usually under a free layer's quasiparticle gap."], "layers": [{"layer": "MoS₂", "structure": "trigonal prismatic (H)", "r²SCAN+rVV10": {"own_lattice_constant_A": 3.171, "strain_percent": 0.05, "size_of_its_own_step_V": 0.0}}, {"layer": "WS₂", "structure": "trigonal prismatic (H)", "r²SCAN+rVV10": {"own_lattice_constant_A": 3.173, "strain_percent": -0.02, "size_of_its_own_step_V": 0.0}}], "each_layer_against_the_one_below": ["antiparallel", "antiparallel"], "lattice_constant_A": {"r²SCAN+rVV10": 3.173, "rev-vdW-DF2": 3.168, "optB86b-vdW": 3.166, "LDA": 3.127}, "binding_energy_meV_per_A2": {"r²SCAN+rVV10": 22.33, "LDA": 12.74}, "spacings_from_the_bottom_A": {"r²SCAN+rVV10": [3.125, 3.133], "rev-vdW-DF2": [3.052, 3.056], "optB86b-vdW": [3.067, 3.076], "LDA": [2.938, 2.95]}, "potential's_step_mV": {"r²SCAN+rVV10": 31.5, "rev-vdW-DF2": 35.1, "optB86b-vdW": 34.2, "LDA": 40.7, "HSE06-D3(BJ)": 23.9}, "methods_agree_on_its_sign": "yes", "polarisation_pC_per_m": {"r²SCAN+rVV10": 0.279, "rev-vdW-DF2": 0.311, "optB86b-vdW": 0.303, "LDA": 0.36, "HSE06-D3(BJ)": 0.212}, "electrons_moved_up_across_each_gap_1e12_per_cm2": {"r²SCAN+rVV10": [-1.0, 0.06]}, "gap_eV": {"r²SCAN+rVV10": 1.076, "rev-vdW-DF2": 1.069, "rev-vdW-DF2 with spin–orbit coupling": 1.057, "optB86b-vdW": 1.093, "LDA": 1.008, "HSE06": 1.446}, "valence_and_conduction_edges_against_the_vacuum_above_eV": {"r²SCAN+rVV10": [-5.435, -4.359], "rev-vdW-DF2": [-5.465, -4.396], "rev-vdW-DF2 with spin–orbit coupling": [-5.459, -4.402], "optB86b-vdW": [-5.436, -4.343], "LDA": [-5.393, -4.385], "HSE06": [-5.647, -4.2]}, "their_places": {"r²SCAN+rVV10": ["Γ, with 14%, 60% and 26% on the layers from the bottom", "K, with 100%, 0% and 0% on the layers from the bottom"], "rev-vdW-DF2 with spin–orbit coupling": ["Γ, with 15%, 60% and 25% on the layers from the bottom", "K, with 100%, 0% and 0% on the layers from the bottom"], "HSE06": ["Γ, with 13%, 60% and 27% on the layers from the bottom", "K, with 100%, 0% and 0% on the layers from the bottom"]}, "r²SCAN+rVV10_structure": {"cell_A": [[2.7476, -1.5863, 0.0], [2.7476, 1.5863, 0.0], [0.0, 0.0, 30.0]], "fractional_positions": {"S": "0.0000 0.0000 0.2394; 0.0000 0.0000 0.3433; 0.3333 0.3333 0.4475; 0.3333 0.3333 0.5519; 0.0000 0.0000 0.6563; 0.0000 0.0000 0.7607", "Mo": "0.3333 0.3333 0.2914", "W": "0.0000 0.0000 0.4997; 0.3333 0.3333 0.7085"}}, "run_times": ["r²SCAN+rVV10 relaxation in VASP, 8 runs (3 atoms): 62 to 117 s each on 8 vCPUs (AMD EPYC, Intel Xeon).", "r²SCAN+rVV10 relaxation in VASP, 5 runs (3 to 9 atoms): 91 to 926 s each on 16 vCPUs (AMD EPYC).", "r²SCAN+rVV10 single point and bands in VASP (9 atoms): 657 s on 16 vCPUs (AMD EPYC).", "rev-vdW-DF2 relaxation in VASP, 11 runs (3 to 9 atoms): 29 to 129 s each on 8 vCPUs (AMD EPYC, Intel Xeon).", "rev-vdW-DF2 single point and bands in VASP (9 atoms): 185 s on 16 vCPUs (AMD EPYC).", "rev-vdW-DF2 single point and bands with spin–orbit coupling in VASP (9 atoms): 355 s on 32 vCPUs (AMD EPYC).", "optB86b-vdW relaxation in VASP, 11 runs (3 to 9 atoms): 37 to 242 s each on 8 vCPUs (AMD EPYC, Intel Xeon).", "optB86b-vdW single point and bands in VASP (9 atoms): 121 s on 16 vCPUs (AMD EPYC).", "LDA relaxation in VASP, 11 runs (3 to 9 atoms): 23 to 200 s each on 8 vCPUs (AMD EPYC).", "LDA single point and bands in VASP (9 atoms): 92 s on 16 vCPUs (Intel Xeon).", "r²SCAN+rVV10 single points with spin in VASP (9 atoms): 400 s on 16 vCPUs (AMD EPYC).", "r²SCAN+rVV10 single points of the layers, together and alone, in VASP (9 atoms): 249 s on 16 vCPUs (AMD EPYC).", "HSE06-D3(BJ) single point in VASP (9 atoms): 3,490 s on 32 vCPUs (AMD EPYC)."]}